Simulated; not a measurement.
{"formula": "Y3MgRu", "space_group": "Fmmm", "property": "magnetic ground state among collinear orders", "method": {"name": "r²SCAN", "program": "dft", "known_error": "On metals with no moment on V to Ni or in an f shell in our tests, it told rightly whether a magnet has a net moment or is an antiferromagnet in 4 of 7, gave moments to 7 of 18 that have no magnetic order, and made weak magnets' moments several times too large. Its competing phases and elements may have used any of our builds. Put on one zero, their energies agreed within 0.13 meV per atom in nine of ten, but about one magnetic run in fifty ended in another state."}, "notes": ["The polarisation is averaged over about 0.1 eV.", "This is the lowest state found from eight collinear starts."], "caution": "Some of these results are doubtful; see the notes after them.", "values": {"magnetic_order": "ferromagnetic", "kind_of_order_is_decided_in_this_method": false, "net_moment_μB_per_formula_unit": 0.21, "magnetisation_T": 0.019, "spin_polarisation_at_fermi_level_percent": 7}, "structure": {"cell": {"a": 6.58, "b": 9.852, "c": 16.154}, "sites": [["Y", "8i", 0, 0, 0.2045], ["Y", "16m", 0, 0.1949, 0.3871], ["Mg", "8g", 0.2078, 0, 0], ["Ru", "8f", 0.25, 0.25, 0.25]], "relaxed_in": "r²SCAN", "starting_structure": "a calculated one from the Alexandria database"}, "ground_state": {"method": "r²SCAN", "program": "dft", "energy_above_hull_meV_per_atom": 30}, "notes_on_the_results": {"notes": ["Its moments are too faint for the states to be ranked, so the kind of order isn't decided.", "In a separate calculation of its elastic constants at 0 K, a strain lowered the structure's energy, so it came out mechanically unstable. These values are for it undistorted.", "The moment lies between the atoms. DFT often gives a metal weak moments that the real one lacks, so this one's may not be real."]}}